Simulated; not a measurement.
{"formula": "LaAlMoO6", "space_group": "P312", "property": "infrared spectrum", "method": {"name": "r²SCAN, from the harmonic vibrations at Γ and the Born charges", "program": "dft", "known_error": "In our tests of r²SCAN on 200 measured infrared and Raman lines of 41 crystals, half of the frequencies were within 1.6% and nine in ten within 7%, soft ones worst, but no intensity was compared with a measurement."}, "notes": ["By symmetry, the optical modes are 3A1, seen in Raman spectra alone; 5A2, seen in infrared spectra alone; and 8E, seen in both Raman and infrared spectra.", "The lines are at their harmonic, transverse frequencies. Stability away from Γ wasn't calculated. Only some are described one by one, mostly the strongest. Intensities are areas, averaged over directions and for a mole of the formula as it's written. A relative one has the largest as 100, and is null where symmetry forbids the line. Brackets give the direction of the field that is absorbed. Only the main shares of the kinetic energy are given. A line with no motion named may still stretch bonds.", "The remaining notes are on the crystal's structure and ground state.", "The gap in r²SCAN is typically 20 to 30% too narrow, by our tests."], "values": {"infrared_active_lines": 13, "strongest_line_cm-1": 485, "its_intensity_km_per_mol": 2952, "total_intensity_km_per_mol": 11225, "highest_polar_longitudinal_frequency_cm-1": 786, "lines": [{"frequency_cm-1": 69, "symmetry": "A2 (∥ c)", "relative_intensity": 24, "raman_active": false, "kinetic_energy": "O 41%, La 31%, Al 25%"}, {"frequency_cm-1": 110, "symmetry": "E (⊥ c)", "relative_intensity": 25, "raman_active": true, "kinetic_energy": "La 59%, O 26%"}, {"frequency_cm-1": 282, "symmetry": "E (⊥ c)", "relative_intensity": 32, "raman_active": true, "kinetic_energy": "O 74%, Mo 22%"}, {"frequency_cm-1": 382, "symmetry": "E (⊥ c)", "relative_intensity": 37, "raman_active": true, "kinetic_energy": "O 65%, Mo 26%"}, {"frequency_cm-1": 444, "symmetry": "E (⊥ c)", "relative_intensity": 65, "raman_active": true, "kinetic_energy": "Al 62%, O 37%", "motion": "stretches Al–O"}, {"frequency_cm-1": 485, "symmetry": "E (⊥ c)", "relative_intensity": 100, "raman_active": true, "kinetic_energy": "O 90%", "motion": "stretches Mo–O and Al–O"}, {"frequency_cm-1": 521, "symmetry": "A2 (∥ c)", "relative_intensity": 19, "raman_active": false, "kinetic_energy": "O 61%, Al 35%", "motion": "stretches Al–O"}, {"frequency_cm-1": 624, "symmetry": "A2 (∥ c)", "relative_intensity": 50, "raman_active": false, "kinetic_energy": "O 79%", "motion": "stretches Mo–O"}, {"frequency_cm-1": 638, "symmetry": "E (⊥ c)", "relative_intensity": 12, "raman_active": true, "kinetic_energy": "O 88%", "motion": "stretches Mo–O and Al–O"}, {"frequency_cm-1": 791, "symmetry": "A1", "relative_intensity": null, "raman_active": true, "kinetic_energy": "O 100%", "motion": "stretches Mo–O"}], "all_absorbing_lines_cm-1": [69, 110, 170, 216, 273, 282, 382, 444, 485, 521, 565, 624, 638], "their_relative_intensities": [24, 25, 0, 4, 11, 32, 37, 65, 100, 19, 0, 50, 12]}, "structure": {"cell": {"a": 5.056, "c": 5.174}, "sites": [["La", "1a", 0, 0, 0], ["Al", "1d", "1/3", "2/3", 0.5], ["Mo", "1f", "2/3", "1/3", 0.5], ["O", "6l", 0.0021, 0.3815, 0.7061]], "relaxed_in": "r²SCAN", "starting_structure": "a calculated one from the Alexandria database"}, "ground_state": {"method": "r²SCAN", "program": "dft", "energy_above_hull_meV_per_atom": 69, "magnetic_order": "none"}, "notes_on_the_results": {"notes": ["The Born charges, as means over directions and each element's atoms, are 4.76 for La, 3.02 for Al, 6.86 for Mo and −2.44 for O."]}, "run_times": {"this_property": ["r²SCAN DFPT Γ-point phonons, permittivity and Born charges with their ground state (9 atoms, 150 k-points, 600-point k-mesh for the field's response in a reduced basis): 1.8 min on 16 vCPUs (AMD EPYC)."]}}